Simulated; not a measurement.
{"series": "Core levels after adsorption of water and the alcohols, ROH, on bare NiAl(110)", "what_changes": "the group R", "about": "These values are gathered from the members' own records, and the series may have further members that aren't given here. A pair of members is compared in the methods that have both. The methods disagree on it if two put it in opposite orders, each by more than any stated margin, and it's otherwise too close to tell if one is within that margin. Signs are counted likewise. A percentage is null where the mean size is within the margin. Agreement between methods doesn't show that they're right.", "quantities": [{"quantity": "O 1s binding energy from the Fermi level, in eV", "methods_and_checks": ["Plane-wave PAW DFT in VASP 6.6.1, as the difference of total energies with and without a core hole, corrected on a surface for the hole's periodic images. Each functional takes the same structure, which r²SCAN+rVV10 in our DFT code relaxed, mostly from a learned potential's proposal. Each element's binding energies are tied to one measured line, so the functionals' agreement on their size shows little, and it's their changes between members that test them. The runs have a frozen core, and on our test molecules r²SCAN's 2p shifts of Al, Si, P and S were on average 6 to 7% larger than all-electron PySCF's, by up to 0.6 eV, and some metals' were off by as large a share or more. A small shift whose initial- and final-state parts nearly cancel can be off by a larger one. A member with unlike atoms of an element gives the sort that its note names. Unless the quantity names an element, that atom can be of another element from one member to the next, as the one that binds comes first. Outside metals each face has its own zero, its vacuum level, so a change of binding energy between faces includes that of their potentials, and spectra wouldn't show it as it stands. Members can differ in their site and coverage, and their own records have the known errors."], "members": [{"member": "H2O", "note": "1s of O in H2O, bonded to 2 H, and to Al of the surface; its sort is unchecked against measurements", "r²SCAN": 534.22, "RPBE": 534.09, "PBEsol": 534.09}, {"member": "MeOH", "note": "1s of O in MeOH, bonded to H and C, and to Al of the surface; its sort is unchecked against measurements", "r²SCAN": 533.91, "RPBE": 533.85, "PBEsol": 533.89}, {"member": "EtOH", "note": "1s of O in EtOH, bonded to H and C, and to Al of the surface; its sort is unchecked against measurements", "r²SCAN": 533.9, "RPBE": 533.84, "PBEsol": 533.89}, {"member": "iPrOH", "note": "1s of O in iPrOH, bonded to H and C, and to Al of the surface; its sort is unchecked against measurements", "r²SCAN": 533.63, "RPBE": 533.59, "PBEsol": 533.63}, {"member": "phenol", "note": "1s of O in phenol, bonded to H and C, and to Al of the surface; its sort is unchecked against measurements", "r²SCAN": 533.85, "RPBE": 533.78, "PBEsol": 533.83}], "agreement": {"margin": 0.1, "all methods": {"on_each_member's_sign": {"agree": 5, "disagree": 0}, "on_each_pair's_order": {"agree": 7, "disagree": 0, "too_close_to_tell": 3}}, "RPBE against r²SCAN": {"on_each_member's_sign": {"agree": 5, "disagree": 0}, "on_each_pair's_order": {"agree": 7, "disagree": 0, "too_close_to_tell": 3}, "mean_difference": -0.072, "mean_absolute_difference_as_percent_of_the_mean_size": 0.0, "mean_absolute_difference_in_changes_between_members_as_percent_of_their_mean_size": 15.3}, "PBEsol against r²SCAN": {"on_each_member's_sign": {"agree": 5, "disagree": 0}, "on_each_pair's_order": {"agree": 7, "disagree": 0, "too_close_to_tell": 3}, "mean_difference": -0.036, "mean_absolute_difference_as_percent_of_the_mean_size": 0.0, "mean_absolute_difference_in_changes_between_members_as_percent_of_their_mean_size": 21.8}}}, {"quantity": "shift of the named atom's line from the free molecule's, in eV", "methods_and_checks": ["Plane-wave PAW DFT in VASP 6.6.1, as the difference of total energies with and without a core hole, corrected on a surface for the hole's periodic images. Each functional takes the same structure, which r²SCAN+rVV10 in our DFT code relaxed, mostly from a learned potential's proposal. Each element's binding energies are tied to one measured line, so the functionals' agreement on their size shows little, and it's their changes between members that test them. The runs have a frozen core, and on our test molecules r²SCAN's 2p shifts of Al, Si, P and S were on average 6 to 7% larger than all-electron PySCF's, by up to 0.6 eV, and some metals' were off by as large a share or more. A small shift whose initial- and final-state parts nearly cancel can be off by a larger one. A member with unlike atoms of an element gives the sort that its note names. Unless the quantity names an element, that atom can be of another element from one member to the next, as the one that binds comes first. Outside metals each face has its own zero, its vacuum level, so a change of binding energy between faces includes that of their potentials, and spectra wouldn't show it as it stands. Members can differ in their site and coverage, and their own records have the known errors."], "members": [{"member": "H2O", "note": "1s of O in H2O, bonded to 2 H, and to Al of the surface; counted from free H2O's O bonded to 2 H; its sort is unchecked against measurements", "r²SCAN": -0.85, "RPBE": -1.2, "PBEsol": -1.0}, {"member": "MeOH", "note": "1s of O in MeOH, bonded to H and C, and to Al of the surface; counted from free MeOH's O bonded to H and C; its sort is unchecked against measurements", "r²SCAN": -0.36, "RPBE": -0.63, "PBEsol": -0.47}, {"member": "EtOH", "note": "1s of O in EtOH, bonded to H and C, and to Al of the surface; counted from free EtOH's O bonded to H and C; its sort is unchecked against measurements", "r²SCAN": -0.03, "RPBE": -0.28, "PBEsol": -0.13}, {"member": "iPrOH", "note": "1s of O in iPrOH, bonded to H and C, and to Al of the surface; counted from free iPrOH's O bonded to H and C; its sort is unchecked against measurements", "r²SCAN": -0.04, "RPBE": -0.25, "PBEsol": -0.12}, {"member": "phenol", "note": "1s of O in phenol, bonded to H and C, and to Al of the surface; counted from free phenol's O bonded to H and C; its sort is unchecked against measurements", "r²SCAN": -0.66, "RPBE": -0.85, "PBEsol": -0.75}], "agreement": {"margin": 0.1, "all methods": {"on_each_member's_sign": {"agree": 3, "disagree": 0, "too_close_to_tell": 2}, "on_each_pair's_order": {"agree": 9, "disagree": 0, "too_close_to_tell": 1}}, "RPBE against r²SCAN": {"on_each_member's_sign": {"agree": 3, "disagree": 0, "too_close_to_tell": 2}, "on_each_pair's_order": {"agree": 9, "disagree": 0, "too_close_to_tell": 1}, "mean_difference": -0.254, "mean_absolute_difference_as_percent_of_the_mean_size": 65.5, "mean_absolute_difference_in_changes_between_members_as_percent_of_their_mean_size": 16.8}, "PBEsol against r²SCAN": {"on_each_member's_sign": {"agree": 3, "disagree": 0, "too_close_to_tell": 2}, "on_each_pair's_order": {"agree": 9, "disagree": 0, "too_close_to_tell": 1}, "mean_difference": -0.106, "mean_absolute_difference_as_percent_of_the_mean_size": 27.3, "mean_absolute_difference_in_changes_between_members_as_percent_of_their_mean_size": 7.1}}}, {"quantity": "shift from the substrate's own line, of a surface atom that the species has changed, in eV", "methods_and_checks": ["Plane-wave PAW DFT in VASP 6.6.1, as the difference of total energies with and without a core hole, corrected on a surface for the hole's periodic images. Each functional takes the same structure, which r²SCAN+rVV10 in our DFT code relaxed, mostly from a learned potential's proposal. Each element's binding energies are tied to one measured line, so the functionals' agreement on their size shows little, and it's their changes between members that test them. The runs have a frozen core, and on our test molecules r²SCAN's 2p shifts of Al, Si, P and S were on average 6 to 7% larger than all-electron PySCF's, by up to 0.6 eV, and some metals' were off by as large a share or more. A small shift whose initial- and final-state parts nearly cancel can be off by a larger one. A member with unlike atoms of an element gives the sort that its note names. Unless the quantity names an element, that atom can be of another element from one member to the next, as the one that binds comes first. Outside metals each face has its own zero, its vacuum level, so a change of binding energy between faces includes that of their potentials, and spectra wouldn't show it as it stands. Members can differ in their site and coverage, and their own records have the known errors."], "members": [{"member": "H2O", "note": "2p3/2 of surface Al bonded to 6 Ni and 4 Al, and to O of the species; its sort is unchecked against measurements", "r²SCAN": 0.43, "RPBE": 0.42, "PBEsol": 0.42}, {"member": "MeOH", "note": "2p3/2 of surface Al bonded to 6 Ni and 2 Al, and to O of the species; its sort is unchecked against measurements", "r²SCAN": 0.41, "RPBE": 0.41, "PBEsol": 0.4}, {"member": "EtOH", "note": "2p3/2 of surface Al bonded to 6 Ni and 2 Al, and to O of the species; its sort is unchecked against measurements", "r²SCAN": 0.44, "RPBE": 0.43, "PBEsol": 0.43}, {"member": "iPrOH", "note": "2p3/2 of surface Al bonded to 6 Ni and 2 Al, and to O of the species; its sort is unchecked against measurements", "r²SCAN": 0.42, "RPBE": 0.41, "PBEsol": 0.41}, {"member": "phenol", "note": "2p3/2 of surface Al bonded to 6 Ni and 4 Al, and to O of the species; its sort is unchecked against measurements", "r²SCAN": 0.3, "RPBE": 0.3, "PBEsol": 0.31}], "agreement": {"margin": 0.1, "all methods": {"on_each_member's_sign": {"agree": 5, "disagree": 0}, "on_each_pair's_order": {"agree": 2, "disagree": 0, "too_close_to_tell": 8}}, "RPBE against r²SCAN": {"on_each_member's_sign": {"agree": 5, "disagree": 0}, "on_each_pair's_order": {"agree": 4, "disagree": 0, "too_close_to_tell": 6}, "mean_difference": -0.006, "mean_absolute_difference_as_percent_of_the_mean_size": 1.5, "mean_absolute_difference_in_changes_between_members_as_percent_of_their_mean_size": null}, "PBEsol against r²SCAN": {"on_each_member's_sign": {"agree": 5, "disagree": 0}, "on_each_pair's_order": {"agree": 2, "disagree": 0, "too_close_to_tell": 8}, "mean_difference": -0.006, "mean_absolute_difference_as_percent_of_the_mean_size": 2.5, "mean_absolute_difference_in_changes_between_members_as_percent_of_their_mean_size": null}}}, {"quantity": "C 1s binding energy from the Fermi level, in eV", "methods_and_checks": ["Plane-wave PAW DFT in VASP 6.6.1, as the difference of total energies with and without a core hole, corrected on a surface for the hole's periodic images. Each functional takes the same structure, which r²SCAN+rVV10 in our DFT code relaxed, mostly from a learned potential's proposal. Each element's binding energies are tied to one measured line, so the functionals' agreement on their size shows little, and it's their changes between members that test them. The runs have a frozen core, and on our test molecules r²SCAN's 2p shifts of Al, Si, P and S were on average 6 to 7% larger than all-electron PySCF's, by up to 0.6 eV, and some metals' were off by as large a share or more. A small shift whose initial- and final-state parts nearly cancel can be off by a larger one. A member with unlike atoms of an element gives the sort that its note names. Unless the quantity names an element, that atom can be of another element from one member to the next, as the one that binds comes first. Outside metals each face has its own zero, its vacuum level, so a change of binding energy between faces includes that of their potentials, and spectra wouldn't show it as it stands. Members can differ in their site and coverage, and their own records have the known errors."], "members": [{"member": "MeOH", "note": "1s of C in MeOH, bonded to 3 H and O; its sort is unchecked against measurements", "r²SCAN": 286.89, "RPBE": 286.79, "PBEsol": 286.72}, {"member": "EtOH", "note": "1s of C in EtOH, bonded to 2 H, O and C; its own record has a doubt; its sort is unchecked against measurements. With a hole in every cell the work function is under 2 eV, so the species probably draws too many electrons.", "r²SCAN": 287.02, "RPBE": 286.93, "PBEsol": 286.91}, {"member": "iPrOH", "note": "1s of C in iPrOH, bonded to H, O and 2 C; its own record has a doubt; its sort is unchecked against measurements. With a hole in every cell the work function is under 2 eV, so the species probably draws too many electrons.", "r²SCAN": 286.93, "RPBE": 286.86, "PBEsol": 286.87}, {"member": "phenol", "note": "1s of C in phenol, bonded to 2 C and O; its sort is unchecked against measurements", "r²SCAN": 286.37, "RPBE": 286.24, "PBEsol": 286.34}], "agreement": {"margin": 0.1, "all methods": {"on_each_member's_sign": {"agree": 4, "disagree": 0}, "on_each_pair's_order": {"agree": 4, "disagree": 0, "too_close_to_tell": 2}}, "RPBE against r²SCAN": {"on_each_member's_sign": {"agree": 4, "disagree": 0}, "on_each_pair's_order": {"agree": 4, "disagree": 0, "too_close_to_tell": 2}, "mean_difference": -0.0975, "mean_absolute_difference_as_percent_of_the_mean_size": 0.0, "mean_absolute_difference_in_changes_between_members_as_percent_of_their_mean_size": 9.5}, "PBEsol against r²SCAN": {"on_each_member's_sign": {"agree": 4, "disagree": 0}, "on_each_pair's_order": {"agree": 4, "disagree": 0, "too_close_to_tell": 2}, "mean_difference": -0.0925, "mean_absolute_difference_as_percent_of_the_mean_size": 0.0, "mean_absolute_difference_in_changes_between_members_as_percent_of_their_mean_size": 23.6}}}]}